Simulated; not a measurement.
{"formula": "KSn(C2O4)F", "space_group": "P2_1/c", "property": "Mössbauer parameters", "of": {"nucleus": "119Sn"}, "method": {"name": "r²SCAN+rVV10", "program": "dft", "known_error": "In our tests its isomer shifts missed 27 measured ones by 0.12 mm/s on average, and its splittings were typically a quarter off, and too large for tin(II)."}, "notes": ["The parameters are for atoms at rest. Velocities are for the γ ray of 23.87 keV. The splitting has the sign of eQVzz, for the excited level's tabulated quadrupole moment Q of −132 mb (Stone, IAEA, INDC(NDS)-0833, 2021).", "The isomer shift is against CaSnO₃ or SnO₂, from the density at the nucleus by a straight line that is fitted to the measured shifts of 27 sites. How well it ranks similar crystals hasn't been tested.", "Spin–orbit coupling is left out, which can move the gradients at and beside Sn. In our tests it moved some heavy elements' by next to nothing, and Bi's in Bi₂Se₃ by over half.", "The remaining notes are on the crystal's structure and ground state.", "The gap in r²SCAN+rVV10 is typically 20 to 30% too narrow, by our tests."], "structure": {"cell": {"a": 7.683, "b": 9.52, "c": 7.6, "beta": 112.05}, "sites": [["K", "4e", 0.1159, 0.3218, 0.416], ["Sn", "4e", 0.3512, 0.6839, 0.4534], ["C", "4e", 0.256, 0.517, 0.0513], ["C", "4e", 0.2929, 0.502, 0.8649], ["O", "4e", 0.2307, 0.0873, 0.6334], ["O", "4e", 0.2572, 0.6448, 0.1071], ["O", "4e", 0.3248, 0.1139, 0.3125], ["O", "4e", 0.2877, 0.6188, 0.7782], ["F", "4e", 0.0764, 0.627, 0.3664]], "relaxed_in": "r²SCAN+rVV10", "starting_structure": "a measured one from the Crystallography Open Database"}, "values": {"sites": {"Sn": {"isomer_shift_mm_per_s": 3.31, "quadrupole_splitting_mm_per_s": 2.11, "Vzz_1e21_V_per_m2": -24.9, "asymmetry": 0.34, "Vzz_axis": "at 38° to its shortest bond (to F)"}}}, "ground_state": {"method": "r²SCAN+rVV10", "program": "dft", "energy_above_hull_meV_per_atom": 126, "magnetic_order": "none"}, "notes_on_the_results": {"notes": ["By Löwdin's projections, Sn's valence shell holds 1.72 s and 1.28 p electrons, of which the p orbital along the axis of Vzz holds 0.59 electrons, and the two across it 0.34 each on average. These counts move charge from anions to cations, so they compare only between sites with like neighbours, and to about 0.03 electron. In our tests such counts followed large changes of a gradient, but not always those of about 10%. In a few test crystals an s electron was worth about +3.6 mm/s of shift, and a p electron −0.4.", "The remaining notes are on the crystal's structure and ground state.", "Its volume ends 7% smaller than in the measured structure from which it began. The calculation leaves out thermal and zero-point expansion."]}, "run_times": {"this_property": ["r²SCAN+rVV10 single point with electric field gradients (36 atoms, 90 k-points): 21 s on 16 vCPUs (AMD EPYC).", "r²SCAN+rVV10 single point (36 atoms, 90 k-points): 33 s on 16 vCPUs (AMD EPYC).", "Together these used 14 vCPU-minutes."]}}